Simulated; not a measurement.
{"formula": "C13H10Br2N2O", "space_group": "C2/c", "property": "refractive index and optical absorption", "method": {"name": "r²SCAN+rVV10 by independent particles, moved to HSE06's gap, without excitons, local fields, phonons or spin–orbit coupling", "program": "dft", "known_error": "In our tests on three crystals of molecules or rare-gas atoms the refractive index was 6 to 9% too high, partly because their relaxed cells are denser than the measured ones."}, "notes": ["Local fields, which are strong in a molecule or a molecular ion, would lower the index most along its bonds, and can halve the birefringence, though they hardly changed a carbonate's.", "The onsets rest on HSE06's gap, which is too narrow in such crystals, and leave out excitons, which lower a real edge and so take back much of that error, or reverse it. In our two tests, that gap lay 0.3 and 0.4 eV above the measured edge of absorption.", "The remaining notes are on the crystal's structure and ground state.", "In a crystal of molecules, the gap in r²SCAN+rVV10 was typically 35 to 45% narrower than by G₀W₀ in our tests."], "structure": {"cell": {"a": 27.844, "b": 4.593, "c": 9.556, "beta": 93.68}, "sites": [["C", "4e", 0, 0.1422, 0.25], ["C", "8f", 0.0679, 0.3248, 0.4972], ["C", "8f", 0.0742, 0.1042, 0.3998], ["C", "8f", 0.1073, 0.4401, 0.5747], ["C", "8f", 0.1203, -0.0045, 0.3834], ["C", "8f", 0.1529, 0.3294, 0.556], ["C", "8f", 0.1598, 0.1065, 0.4617], ["H", "8f", 0.0353, 0.2367, 0.8011], ["H", "8f", 0.0323, 0.4034, 0.5152], ["H", "8f", 0.1024, 0.3877, 0.15], ["H", "8f", 0.1253, 0.1775, 0.8088], ["H", "8f", 0.1954, 0.0211, 0.4483], ["O", "4e", 0, 0.4122, 0.25], ["N", "8f", 0.0349, 0.0188, 0.8209], ["Br", "8f", 0.2066, 0.4834, 0.6645]], "relaxed_in": "r²SCAN+rVV10", "starting_structure": "a measured one from the Crystallography Open Database"}, "values": {"refractive_index_at_long_wavelengths": 1.84, "electronic_permittivity": 3.39, "refractive_index_at_589_nm": 1.9, "refractive_index_at_589_nm_by_polarisation": {"at 26° from c": 1.71, "along b": 1.82, "at 29° from a": 2.14}, "birefringence_at_long_wavelengths": 0.369, "birefringence_at_589_nm": 0.423, "abbe_number": 21, "onset_of_direct_absorption_at_1_per_μm_eV": 4.52, "onset_above_band_gap_eV": 0.2, "onset_of_direct_absorption_at_10_per_μm_eV": 4.56, "direct_absorption_at_589_nm_per_μm": 0, "efficiency_of_an_ideal_solar_cell_0.5_μm_thick_by_direct_absorption_percent": 0.0}, "ground_state": {"method": "r²SCAN+rVV10", "program": "dft", "energy_above_hull_meV_per_atom": 281, "magnetic_order": "none"}, "notes_on_the_results": {"notes": ["Every transition is moved up by 0.77 eV, which makes the least direct gap 4.37 eV, as in HSE06. The band gap in HSE06 is 4.31 eV, and without phonons nothing is absorbed between the two.", "The transition across r²SCAN+rVV10's least direct gap, at Γ, is forbidden or nearly so: its Kane energy 2|p|²/m is under 0.01 eV. The first transition at that point whose mean Kane energy is 1 eV or more lies 0.20 eV higher.", "The polarisations' onsets lie close together: their spread, from where one reaches 1 per μm to where all do, is 0.05 eV.", "Up to 11 eV, the mean ε₂, smoothed by 0.1 eV, has 6 peaks, of which the lowest in energy and the most prominent are 4.4 at 4.7 eV, 4.1 at 5.6 eV, 1.8 at 7.6 eV and 2.9 at 9.5 eV.", "The remaining notes are on the crystal's structure and ground state.", "Its volume ends 6% smaller than in the measured structure from which it began. The calculation leaves out thermal and zero-point expansion."]}, "run_times": {"this_property": ["HSE06 single point with band energies (56 atoms, 10 k-points, bands at 7 k-points): 61 s on 16 vCPUs (Intel Xeon).", "r²SCAN+rVV10 single point with independent-particle optics (56 atoms, 36 k-points, 235 bands, k·p interpolation between the k-points): 1.8 min on 16 vCPUs (Intel Xeon).", "r²SCAN+rVV10 single point with independent-particle optics (56 atoms, 36 k-points, 1 k-point for the optics, 87 empty bands): 16 s on 16 vCPUs (AMD EPYC).", "Together these used 49 vCPU-minutes."]}}